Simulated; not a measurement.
{"formula": "CaLaIrO6", "space_group": "P-31c", "property": "electric field gradients and quadrupole couplings", "method": {"name": "r²SCAN", "program": "dft", "known_error": "These runs use the DFT code's usual PAW data, as the ground state did."}, "notes": ["The gradients are for atoms at rest. Vzz is the tensor's principal value of largest size. A coupling is the size of eQVzz/h, for the isotope's tabulated quadrupole moment Q (Stone, IAEA, INDC(NDS)-0833, 2021).", "Spin–orbit coupling is left out, which can move the gradients at and beside Ir. In our tests it moved some heavy elements' by next to nothing, and Bi's in Bi₂Se₃ by over half.", "The gradients are those of the magnetic state, whose order, uneven filling of the orbitals or slight distortion can give a site a gradient or an asymmetry that the structure's symmetry forbids. Where it makes a site's atoms differ, the largest is given. An NQR line leaves out the hyperfine field of that order, which would split it.", "The gradient at Ir depends on how its open d shell is filled, which spin–orbit coupling, left out here, can change. In our tests on four salts of Fe with nearly degenerate d orbitals, the splittings were mostly 1.6 to 3 times too large.", "The remaining notes are on the crystal's structure and ground state.", "Without a U, r²SCAN can turn an insulating oxide or halide with moments into a metal.", "The magnetic orders were compared without spin–orbit coupling, which is strong on Ir, and can change which is lowest.", "r²SCAN can give a metal moments that are too large, or that the real one lacks, and can choose the wrong order."], "caution": "Some of these results are doubtful; see the notes after them.", "structure": {"cell": {"a": 5.559, "c": 9.825}, "sites": [["Ca", "2c", "1/3", "2/3", 0.25], ["La", "2b", 0, 0, 0], ["Ir", "2d", "2/3", "1/3", 0.25], ["O", "12i", 0.0548, 0.3855, 0.6396]], "relaxed_in": "r²SCAN", "starting_structure": "a calculated one from the Alexandria database"}, "values": {"sites": {"Ca": {"Vzz_1e21_V_per_m2": 1.95, "asymmetry": 0.0, "isotope": "43Ca", "quadrupole_coupling_size_MHz": 1.92, "highest_NQR_line_MHz": 0.412}, "La": {"Vzz_1e21_V_per_m2": 0.42, "asymmetry": 0.0, "isotope": "139La", "quadrupole_coupling_size_MHz": 2.08, "highest_NQR_line_MHz": 0.445}, "Ir": {"Vzz_1e21_V_per_m2": 10.7, "asymmetry": 0.0, "Vzz_axis": "along c", "isotope": "191Ir", "quadrupole_coupling_size_MHz": 212, "highest_NQR_line_MHz": 106}, "O": {"Vzz_1e21_V_per_m2": 6.18, "asymmetry": 0.31, "isotope": "17O", "quadrupole_coupling_size_MHz": 3.83, "highest_NQR_line_MHz": 1.13}}}, "ground_state": {"method": "r²SCAN", "program": "dft", "energy_above_hull_meV_per_atom": 109, "magnetic_order": "ferromagnetic"}, "notes_on_the_results": {"notes": ["By Löwdin's projections in the DFT code, Ir's d orbitals hold 6.43 electrons, and dxy + dx²−y² − (dxz + dyz)/2 − dz² is +0.08, with z along the axis of Vzz. These counts move charge from anions to cations, so they compare only between sites with like neighbours, and to about 0.03 electron. A positive imbalance makes Vzz more positive, but uneven p orbitals, which aren't counted, often outweigh it.", "The gradient at Ir is less sure than the known error says.", "At Ca, La and O, a coarser mesh of k-points may change the gradient by up to a quarter, or by 0.04 × 10²¹ V/m² where it is small.", "The remaining notes are on the crystal's structure and ground state.", "The Ir ions lie on a symmetry axis and, by a rough count from the net moment, may have their d level partly filled. Uniform strains that split it led to no clearly lower state, but no run started from a Jahn–Teller distortion that alternates from ion to ion. So r²SCAN could have missed a gap that needs such a distortion, or an order of the orbitals or charges."]}, "run_times": {"this_property": ["r²SCAN single point with electric field gradients (18 atoms, 1,008 k-points, spin-polarised): 53 s on 16 vCPUs (Intel Xeon).", "r²SCAN single point with electric field gradients on a coarser k-mesh as a check (18 atoms, 405 k-points, spin-polarised): 2.2 min on 4 vCPUs (Intel Xeon).", "r²SCAN single point (18 atoms, 384 k-points, spin-polarised): 45 s on 16 vCPUs (AMD EPYC).", "Together these used 35 vCPU-minutes."]}}